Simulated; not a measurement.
{"formula": "C12H9I2N3Pb", "space_group": "Cc", "property": "surface energy and band edges", "of": {"face": "(1 1 0)", "terminations": ["H, with 2 H at 0.19 Å, H at 0.42 Å and C at 0.55 Å beneath it as cut", "H, with 2 H at 0.26 Å and N at 0.44 Å beneath it as cut"]}, "method": {"name": "r²SCAN+rVV10 on a slab", "program": "dft"}, "notes": ["The cut breaks only long contacts, 3.4 H–I (2.78 to 3.06 Å) per nm², for the two new faces together.", "The slab's two sides differ, so its energy and stress are their means, and any pair of numbers is in the order of the terminations.", "The slab is bare and stoichiometric. A learned potential (PET-OMat) chose its cut.", "The values leave out spin–orbit coupling."], "caution": "Some of these results are doubtful; see the notes after them.", "values": {"mean_surface_energy_J_per_m2": null, "ionisation_energy_eV": null, "electron_affinity_eV": null}, "structure": {"cell": {"a": 9.89, "b": 19.403, "c": 8.159, "beta": 115.74}, "sites": [["Pb", "4a", 0.0049, 0.0427, 0.0054], ["C", "4a", 0.0188, 0.3407, 0.0823], ["C", "4a", 0.0345, 0.7869, 0.5939], ["C", "4a", 0.057, 0.277, 0.1857], ["C", "4a", 0.1179, 0.2752, 0.3765], ["C", "4a", 0.1369, 0.1529, 0.3661], ["C", "4a", 0.1574, 0.2132, 0.4671], ["C", "4a", 0.339, 0.2935, 0.0269], ["C", "4a", 0.365, 0.353, 0.1338], ["C", "4a", 0.3749, 0.2303, 0.1101], ["C", "4a", 0.4371, 0.2258, 0.302], ["C", "4a", 0.4656, 0.289, 0.3989], ["C", "4a", 0.4669, 0.1624, 0.3953], ["N", "4a", 0.0326, 0.4014, 0.1683], ["N", "4a", 0.0765, 0.1529, 0.1861], ["N", "4a", 0.4277, 0.3506, 0.3138], ["H", "4a", 0.0097, 0.4456, 0.0964], ["H", "4a", 0.0824, 0.4064, 0.3048], ["H", "4a", 0.1355, 0.3224, 0.4546], ["H", "4a", 0.171, 0.1033, 0.4335], ["H", "4a", 0.2046, 0.2101, 0.6141], ["H", "4a", 0.2898, 0.2991, 0.8803], ["H", "4a", 0.3328, 0.4034, 0.0711], ["H", "4a", 0.3541, 0.1831, 0.0313], ["H", "4a", 0.4425, 0.115, 0.3171], ["I", "4a", 0.2585, 0.0444, 0.862], ["I", "4a", 0.2531, 0.4469, 0.6624]], "relaxed_in": "r²SCAN+rVV10", "starting_structure": "a measured one from the Crystallography Open Database", "slab": {"atoms": 162, "thickness_A": 24.3, "surface_cell": {"a": 8.16, "b": 10.89, "gamma": 78.6}}}, "ground_state": {"method": "r²SCAN+rVV10", "program": "dft", "energy_above_hull_meV_per_atom": 147, "magnetic_order": "none"}, "notes_on_the_results": {"notes": ["As cut, the slab has an electric field inside, from a polar cut or from charge that passes between its sides, and it wasn't relaxed. Another termination of this face needn't have one. Such a field tilts a slab's levels, and makes its energy depend on its thickness. So its figures are unreliable, and none is given as a value.", "The remaining notes are on the crystal's structure and ground state.", "Spin–orbit coupling narrows the gap in r²SCAN+rVV10 little, if at all. In our tests on such compounds of Pb, Bi or Po, that gap was typically 20 to 30% narrower than HSE06's, which may itself be too wide."], "on_the_method": {"known_error": "None applies, since it gives no value."}}, "run_times": {"this_property": ["The learned potential PET-OMat, first guess at the structure, which DFT may not use (54 atoms): 23 s on 4 vCPUs (Intel Xeon).", "The learned potential PET-OMat, screening and relaxations of candidate slabs, 8 runs: from 7 s (at most 128 atoms) to 20 min (at most 200 atoms, 7 faces) on 16 vCPUs, summing to 49 min.", "r²SCAN+rVV10 single point, 20 runs: from 8 s (54 atoms, 20 k-points) to 13 min (270 atoms, 21 k-points, cell with vacuum) on 16 vCPUs, summing to 49 min.", "r²SCAN+rVV10 relaxation in a fixed cell, 5 runs (4 k-points, cell with vacuum): from 49 s (108 atoms, 15 steps) to 10 min (270 atoms, 10 steps) on 16 vCPUs, summing to 30 min.", "r²SCAN+rVV10 single point with band energies, 3 runs: from 22 s (54 atoms, 20 k-points, bands at 1 k-point) to 9.1 min (270 atoms, 4 k-points, bands at 14 k-points, cell with vacuum) on 16 vCPUs (Intel Xeon), summing to 15 min.", "HSE06 single point with band energies (54 atoms, 20 k-points, bands at 2 k-points): 2.0 min on 32 vCPUs (Intel Xeon).", "HSE06 single point (162 atoms, 1 k-point, cell with vacuum): 2.0 min on 16 vCPUs (Intel Xeon).", "Together these used 39 vCPU-hours.", "These runs were for 8 cuts of its faces together."]}}